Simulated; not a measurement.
{"formula": "CaCrAmO4", "space_group": "P-1", "property": "effective masses", "method": {"name": "r²SCAN+U without spin–orbit coupling or phonons, as the bare bands' conductivity masses, averaged over each edge's carriers at 300 K", "program": "The DFT code and BoltzTraP2 26.3.1"}, "notes": ["A carrier's mass is the harmonic mean over directions.", "The distance to the next band is the least at one k-point, among the states within 0.1 eV of the edge.", "A density-of-states mass is that of one band with both spins which would hold as many carriers.", "The moments are held in their order, which a real crystal may have lost at 300 K. Another order, even of nearly the same energy, can halve or double a heavy mass.", "Values are capped at 50 mₑ. A heavier mass is only rough, and the interpolation's noise can make it far too light.", "These masses can depend strongly on the U, and with the same U two codes differed by a quarter in one of our tests. Real carriers in such a crystal may hop as small polarons, which are left out.", "In reality an actinide's 5f bands are much changed by spin–orbit coupling and by correlation, which are left out, so the figures for any edge that is made of them are only a rough guide.", "Coordinates of k are in the reciprocal axes of the conventional cell.", "The remaining notes are on the crystal's structure and ground state.", "Nearly all the compounds of Am from which the hull is built are copies of like elements' compounds, so a missing competing phase is likelier than usual.", "A partly filled 5f shell has several states in r²SCAN, and a calculation can end in one that is up to 0.1 eV per atom above the lowest, with another gap and another ranking of the magnetic orders. An order of the 5f electrons can distort a crystal far more here than it really does: in our tests it strained a cubic one by 3.5%. In our tests against measurement, r²SCAN bound trivalent americium too weakly, by about 0.8 eV for each Am atom, and tetravalent by 0.4. So it can make americium divalent where it really isn't.", "The ground state's moments on americium are the spins alone, without the orbital moments that spin–orbit coupling brings. In trivalent americium, the usual kind, the orbital moment cancels the spin, so americium may really have no moment.", "r²SCAN puts the filled 5f levels of americium too high and the empty ones too low, so the real gap may be much wider than r²SCAN's, as it was by 1.5 to 2 eV in our tests of three dioxides.", "The ground state's two gaps alone don't show whether spin–orbit coupling has inverted the bands.", "With spin–orbit coupling a gap in r²SCAN+U is usually too narrow, unless the bands are inverted, so it needn't be nearer the real one than the gap without.", "r²SCAN+U can choose the wrong magnetic order, or give one to a crystal that really has none."], "caution": "Some of these results are doubtful; see the notes after them.", "values": {"electron_mass_mₑ": 24, "electron_masses_by_direction_mₑ": {"at 2° from b": 9.6, "at 14° from c": "over 50", "at 14° from the normal to the bc plane": "over 50"}, "electron_density_of_states_mass_mₑ": 19, "effective_density_of_conduction_states_at_300_K_per_cm3": 2.1e+21, "conduction_bottom_at": "zone-boundary point k = (0.5, 0.5, 0.5)", "distance_to_the_next_conduction_band_of_its_spin_eV": 1.88, "distance_to_the_conduction_bottom_of_the_other_spin_eV": 0.02, "hole_mass_mₑ": 31, "hole_masses_by_direction_mₑ": {"at 3° from [1−10]": 20, "at 7° from [110]": 35, "at 6° from the normal to the ab plane": "over 50"}, "hole_density_of_states_mass_mₑ": 16, "effective_density_of_valence_states_at_300_K_per_cm3": 1.6e+21, "valence_top_at": "zone-boundary point k = (0, 0, 0.5)", "distance_to_the_next_valence_band_of_its_spin_eV": 0.01, "distance_to_the_valence_top_of_the_other_spin_eV": 0.02}, "structure": {"cell": {"a": 5.381, "b": 5.433, "c": 6.534, "alpha": 90, "beta": 66.49, "gamma": 89.85}, "sites": [["Ca", "2i", 0.1633, 0.4896, 0.7159], ["Cr", "1a", 0, 0, 0], ["Cr", "1e", 0.5, 0.5, 0], ["Am", "2i", 0.3453, 0.9854, 0.2889], ["O", "2i", 0.1618, 0.0484, 0.6631], ["O", "2i", 0.2052, 0.2744, 0.0394], ["O", "2i", 0.294, 0.7805, 0.971], ["O", "2i", 0.3524, 0.5585, 0.3351]], "relaxed_in": "r²SCAN+U (U = 1 eV on Cr)", "starting_structure": "a guess, made by putting other elements into another crystal's structure, with its cell estimated from like compounds, by learned potentials and a fit to DFT's volumes"}, "ground_state": {"method": "r²SCAN+U", "program": "dft", "energy_above_hull_meV_per_atom": 46, "magnetic_order": "ferrimagnetic"}, "notes_on_the_results": {"notes": ["Electrons, whose edge lies at the zone-boundary point k = (0.5, 0.5, 0.5): 9.62 mₑ at 2° from b, 65 at 14° from c and 180 at 14° from the normal to the bc plane, with a harmonic mean of 24.0. Their density-of-states mass, that of one band with both spins which would hold as many carriers as all their valleys do, is 19.4 mₑ. At the edge's own wavevector, the next band of its spin lies 2.29 eV higher. Among the states within 0.1 eV of the edge, that vertical distance falls to about 1.88 eV. The other spin's edge lies about 0.02 eV higher.", "Holes, whose edge lies at the zone-boundary point k = (0, 0, 0.5): 20.2 mₑ at 3° from [1−10], 34.6 at 7° from [110] and 55 at 6° from the normal to the ab plane, with a harmonic mean of 31.0. Their density-of-states mass, that of one band with both spins which would hold as many carriers as all their valleys do, is 16.1 mₑ. At the edge's own wavevector, the next band of its spin lies 0.06 eV lower. Among the states within 0.1 eV of the edge, that vertical distance falls to about 0.01 eV. The other spin's edge lies about 0.02 eV lower.", "HSE06 puts the conduction bottom at zone-boundary point k = (0.5, 0.5, 0), so the electrons' masses may differ from these.", "HSE06 puts the valence top at zone-boundary point k = (0.5, 0.5, 0), so the holes' masses may differ from these.", "The gap of these bands, 0.61 eV, is well under HSE06's, 3.01, so their edges may be other states than the real ones, or have other shapes.", "The remaining notes are on the crystal's structure and ground state.", "The crystal's relaxation began in space group C2/m with 14 atoms in the primitive cell, and didn't keep that symmetry.", "Its opposed Cr and Am moments are equal, as in an antiferromagnet, and it counts as ferrimagnetic only because no symmetry relates their sites."], "on_the_method": {"known_error": "We have no test on magnets or on bands as narrow as its electrons' and holes', whose masses depend strongly on the functional and the U, and whose real carriers often hop as small polarons."}}, "run_times": {"this_property": ["r²SCAN+U single point with band energies, 5 runs (14 atoms, 240 k-points, spin-polarised): from 2.2 min (bands at 170 k-points) to 5.3 min (bands at 320 k-points) on 16 vCPUs (Intel Xeon), summing to 19 min.", "BoltzTraP2, band interpolation and Boltzmann transport (14 atoms, 10 bands, 400 irreducible k-points): 7 s on 4 vCPUs (AMD EPYC).", "Together these used 5.0 vCPU-hours."]}}